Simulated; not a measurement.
{"formula": "YbCrPoO6", "space_group": "P-31c", "property": "magnetic ground state among collinear orders", "method": {"name": "r²SCAN", "program": "dft", "known_error": "On compounds of Ce, Yb and the actinides in our tests, it told rightly whether a magnet has a net moment or is an antiferromagnet in 29 of 41, and gave moments to 30 of 43 that have no magnetic order."}, "notes": ["The moments are spins alone, and a site's is that within a sphere whose radius is about 0.4 of its atom's shortest bond.", "The values with spin–orbit coupling rest on a further run, with no atom moved and the spins started along c. All the others leave it out.", "Nearly all the compounds of Po from which the hull is built are copies of like elements' compounds, so a missing competing phase is likelier than usual.", "r²SCAN binds trivalent Yb too weakly, by about 0.6 eV for each Yb atom beyond its usual error, and divalent YbCl₂ by 0.4, in our tests against measurement. It also puts Yb's filled 4f levels too high, which narrows the gap of a compound of divalent Yb or closes it.", "Beside the open 4f shell of trivalent Ce, Eu or Yb, the gap in r²SCAN usually opens at the 4f levels, and was 4 to 8 times too narrow in our tests on five oxides."], "caution": "Some of these results are doubtful; see the notes after them.", "values": {"magnetic_order": "antiferromagnetic", "net_moment_μB_per_formula_unit": 0.0, "site_moments_μB": {"Yb": [0.86, -0.86], "Cr": [2.04, -2.04], "O": [0.04, -0.04, 0.0]}, "with_spin_orbit": {"sizes_of_spin_moments_μB": {"Yb": 0.78, "Cr": 2.05}}, "without_it_on_the_same_k_points": {"sizes_of_spin_moments_μB": {"Yb": 0.86, "Cr": 2.04}}}, "structure": {"cell": {"a": 5.245, "c": 9.542}, "sites": [["Yb", "2b", 0, 0, 0], ["Cr", "2c", "1/3", "2/3", 0.25], ["Po", "2d", "2/3", "1/3", 0.25], ["O", "12i", -0.0207, 0.3441, 0.6362]], "relaxed_in": "r²SCAN", "starting_structure": "a guess, made by putting other elements into another crystal's structure, with its cell estimated from like compounds, by learned potentials and a fit to DFT's volumes"}, "ground_state": {"method": "r²SCAN", "program": "dft", "energy_above_hull_meV_per_atom": 154}, "notes_on_the_results": {"notes": ["By their coarse meshes of k-points, the list's energies can be several meV off.", "Cr spins are opposed in 2/3 of the Cr–Cr pairs at 5.24 Å and in 2/3 at 5.65 Å. Yb spins are parallel out to 4.77 Å, and opposed in 2/3 of the Yb–Yb pairs at 5.24 Å and in 2/3 at 7.09 Å. The spins form alternating (110) layers, 2.6 Å apart.", "This is the lowest state found from 13 collinear starts. The list's distances and energies, per Yb or Cr atom, are from rougher runs with fewer k-points, on the structure relaxed from parallel spins. With the two compared states relaxed and with the full k-points, this state lies 65 meV per Yb or Cr atom below parallel spins. The list leaves out further states, from −34 up.", "In its magnetic order, a distortion strains the crystal by up to 0.3% and shifts atoms by up to 0.02 Å, which is averaged out in the structure that is given. Before that averaging, Cr has 6 O (2 at 1.93 and 4 at 1.95 Å).", "The ground state's band edges weren't searched for again with spin–orbit coupling, so its gap with that may be too wide."]}}